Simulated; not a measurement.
{"formula": "Cu2GeS3", "space_group": "Cc", "property": "sound speeds, the Debye temperature, and rough estimates of the thermal conductivity", "method": {"name": "Christoffel's equation for sound, starting from the crystal as relaxed in PBE+D3", "program": "dft", "run_in": "PBE+D3", "by_quantity": ["Debye temperature, longitudinal speed of sound, transverse speed of sound: PBE+D3, from the elastic constants"], "in_general": "The elastic constants, from strained cells in the ground state's own method, give the speeds and the Debye temperature. Cahill's model gives the conductivity of a glass, and Slack's formula a rough one for the crystal, with no scattering calculated and the anharmonicity guessed from Poisson's ratio. In our test on 51 measured crystals, with r²SCAN's elastic constants, Slack's was typically off by a factor of 2.6, either way. The ground state's own program gives the stresses. Our own scripts fit the elastic constants to them, and apply the published formulas."}, "values": {"longitudinal_sound_speed_of_a_polycrystal_in_km/s": 5.31, "shear_sound_speed_of_a_polycrystal_in_km/s": 2.75, "Debye_mean_of_the_sound_speeds_in_km/s": 3.04, "highest_sound_speed_in_any_direction_in_km/s": 5.74, "lowest_sound_speed_in_any_direction_in_km/s": 2.14, "acoustic_impedance_of_a_polycrystal_in_MRayl": 24.0, "Debye_temperature_from_the_elastic_constants_in_K": 345, "least_lattice_thermal_conductivity_at_300_K_by_Cahill's_model_in_W/(m_K)": 0.79, "lattice_thermal_conductivity_at_300_K_by_Slack's_formula_in_W/(m_K)": 2.9}, "structure": {"cell": {"a": 6.403, "b": 11.167, "c": 6.434, "beta": 109.16}, "sites": [["Cu", "4a", 0, 0.0839, 0], ["Cu", "4a", 0.0055, 0.2531, 0.5001], ["Ge", "4a", 0.0205, 0.4121, 0.019], ["S", "4a", 0.3783, 0.0832, 0.1318], ["S", "4a", 0.381, 0.2493, 0.6281], ["S", "4a", 0.3883, 0.4148, 0.1261]], "relaxed_in": "PBE+D3", "starting_structure": "a calculated one from the Materials Project"}, "notes_on_the_results": {"notes": ["Sound, from the elastic constants by the DFT code's PBE+D3: in a polycrystal 5.31 km/s lengthwise and 2.75 in shear, from a bulk modulus of 82.0 GPa, a shear modulus of 34.2 GPa and a density of 4.52 g/cm³. Its acoustic impedance is 24.0 MRayl.", "The three waves' speeds in km/s are 5.61, 2.96 and 2.46 along a; 5.61, 3.22 and 2.14 along b; 5.40, 2.84 and 2.49 along c. Over all directions they range from 2.14 to 5.74.", "Debye temperature: 345 K, from a mean speed of 3.04 km/s, which is over the single crystal's directions and weights the slowest waves most.", "Cahill's model gives 0.79 W/(m K) at 300 K for the conductivity that its lattice would have as a glass, which is roughly the least that it could have.", "Slack's formula gives 2.9 W/(m K) at 300 K, for 12 atoms in the primitive cell and a Grüneisen parameter of 1.88, which is only guessed from Poisson's ratio, 0.32. No scattering of phonons was calculated."]}, "run_times": {"this_calculation": ["PBE+D3 relaxation in a fixed cell for the elastic constants, 8 runs (12 atoms, 11×11×11 k-mesh): from 1.9 min (5 steps) to 6.8 min (6 steps) on 16 vCPUs (AMD EPYC), summing to 29 min."]}}